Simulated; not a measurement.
{"formula": "Ca3NBr3", "space_group": "P2_1/m", "property": "Bader charges", "method": {"name": "r²SCAN+rVV10, with Bader's analysis of the density", "program": "our DFT code", "known_error": "In our tests on over 100 crystals, our DFT code's and VASP's mean charges of an element differed by 0.01 e in the median, and by about 0.3 e at most, in perchlorates, where our DFT code's match a calculation with all the electrons."}, "notes": ["Sites are numbered by element in the order of the structure's list, and are given only where an element's atoms differ by 0.05 e or more.", "A Bader charge is not an oxidation state: in a salt it's usually smaller, and in an alloy it also counts how the atoms share the space.", "Our own script averages the atoms' charges, and gives any maximum of the density on a bond between two like atoms of a non-metal or metalloid to those atoms.", "The remaining notes are on the crystal's structure and ground state.", "The gap in r²SCAN+rVV10 is typically 20 to 30% too narrow, by our tests."], "values": {"mean_charges_e": {"Ca": 1.47, "N": -2.05, "Br": -0.79}, "charges_of_unlike_sites_e": {"Br1": -0.79, "Br2": -0.82, "Br3": -0.76}, "mean_basin_volumes_Å3": {"Ca": 13.3, "N": 22.6, "Br": 35.8}}, "structure": {"cell": {"a": 8.034, "b": 3.838, "c": 11.034, "beta": 92.66}, "sites": [["Ca", "2e", 0.0847, 0.25, 0.3972], ["Ca", "2e", 0.1247, 0.25, 0.8428], ["Ca", "2e", 0.6795, 0.25, 0.3749], ["N", "2e", 0.1209, 0.25, 0.6218], ["Br", "2e", 0.1334, 0.25, 0.1266], ["Br", "2e", 0.6214, 0.25, 0.6305], ["Br", "2e", 0.6197, 0.25, 0.1206]], "relaxed_in": "r²SCAN+rVV10", "starting_structure": "a calculated one from the Alexandria database"}, "ground_state": {"method": "r²SCAN+rVV10", "program": "our DFT code", "energy_above_hull_meV_per_atom": 22, "magnetic_order": "none"}, "run_times": {"this_property": ["Our DFT code, r²SCAN+rVV10 single point with Bader charges (14 atoms, 120 k-points): 19 s on 16 vCPUs (Intel Xeon)."]}}